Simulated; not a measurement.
{"material": "amorphous Ge₃₈Ga₃₀Te₃₂", "nominal_atomic_percent": {"Ga": 30.0, "Ge": 38.0, "Te": 32.0}, "how_its_cells_were_made": "A learned potential (a NEP) cooled 6 melts of about 100 atoms (starting temperature 1200 K) at 0.7 K/ps, under 0.3 GPa, and another, PET-MAD, annealed them. VASP, in r²SCAN+rVV10 without spin, then relaxed each glass's atoms and volume at 0 K. The melts were cooled under a load, which was chosen to bring six trial glasses near their measured densities. So fast a quench leaves more disorder than a real glass has, and the composition may really crystallise or unmix.", "cell": "Number 2 of 6. One cell's values scatter about the glass's.", "atoms_in_the_cell": {"Ga": 30, "Ge": 38, "Te": 32}, "structure": {"method": "A learned potential's quench, last relaxed in r²SCAN+rVV10 by our DFT code.", "cubic_cell_side_angstrom": 13.977, "positions_angstrom": {"Ga": [[0.55, 12.1, 2.66], [9.75, 11.17, 5.26], [9.53, 9.62, 1.18], [9.86, 7.74, 7.74], [8.74, 3.61, 5.53], [1.02, 1.44, 11.74], [12.02, 10.94, 6.25], [6.09, 7.35, 12.9], [6.66, 0.21, 0.93], [7.81, 12.1, 4.0], [2.18, 0.32, 13.53], [11.33, 1.08, 8.08], [10.94, 6.89, 4.15], [5.27, 5.12, 7.0], [8.85, 0.27, 11.54], [8.31, 3.5, 9.0], [3.83, 13.2, 5.09], [5.84, 13.23, 8.86], [3.21, 6.06, 11.08], [5.25, 7.09, 3.54], [1.58, 13.1, 6.16], [11.97, 13.89, 1.07], [3.05, 8.75, 5.63], [2.53, 7.61, 0.29], [3.35, 2.47, 8.76], [2.92, 4.43, 3.41], [0.38, 9.34, 9.56], [12.28, 6.63, 0.74], [12.1, 1.29, 4.37], [11.99, 2.74, 12.93]], "Ge": [[1.27, 1.32, 9.33], [10.29, 6.61, 13.24], [7.29, 6.62, 10.75], [4.48, 7.72, 9.66], [5.74, 9.08, 2.26], [2.51, 2.69, 5.13], [12.22, 12.15, 13.39], [0.87, 13.04, 8.54], [8.87, 8.36, 9.93], [6.78, 11.92, 0.0], [13.08, 8.11, 11.29], [2.38, 11.99, 12.76], [12.92, 4.85, 2.33], [5.36, 2.63, 12.14], [0.87, 5.53, 11.72], [4.57, 8.96, 0.1], [4.24, 10.22, 3.91], [11.4, 3.01, 2.74], [7.53, 10.7, 2.03], [6.32, 4.86, 9.26], [4.68, 11.05, 12.93], [6.21, 3.61, 5.27], [7.62, 10.46, 10.3], [0.31, 3.47, 12.82], [8.51, 11.84, 12.15], [0.38, 1.32, 5.52], [0.22, 7.24, 13.34], [10.67, 8.51, 11.67], [10.93, 3.69, 10.96], [4.85, 1.52, 4.99], [9.81, 1.77, 9.82], [5.18, 9.98, 10.72], [10.67, 1.89, 0.74], [4.33, 3.98, 10.38], [1.61, 11.5, 10.3], [9.08, 5.15, 11.7], [10.37, 10.55, 13.04], [8.54, 1.32, 13.76]], "Te": [[13.15, 5.68, 4.82], [9.89, 1.18, 5.88], [13.52, 2.58, 7.76], [12.8, 5.62, 9.96], [9.45, 4.74, 3.21], [11.72, 12.76, 3.37], [8.24, 7.29, 0.69], [5.53, 7.59, 6.14], [10.02, 4.99, 7.46], [8.17, 12.13, 8.33], [11.74, 8.7, 2.37], [5.54, 1.47, 7.58], [9.06, 8.38, 5.29], [3.35, 12.28, 2.57], [5.61, 4.56, 2.85], [1.24, 4.19, 1.25], [12.57, 0.12, 11.61], [7.46, 0.62, 3.37], [4.15, 5.55, 13.61], [5.8, 11.44, 5.67], [0.42, 10.74, 0.19], [2.64, 4.46, 7.11], [0.59, 0.65, 1.72], [12.22, 12.57, 8.38], [3.91, 11.39, 8.85], [6.09, 0.22, 11.31], [12.43, 8.67, 7.56], [4.38, 1.63, 0.47], [7.53, 3.69, 13.34], [2.17, 7.96, 8.17], [2.49, 7.13, 3.36], [0.53, 10.84, 5.11]]}}, "density": {"method": "The volume that VASP's r²SCAN+rVV10 gave after the learned potential's quench.", "known_error": "It was about 4% under the measured density in 32 chalcogenide glasses and films.", "g_per_cm3": 5.43}, "thermal_conductivity": {"method": "Calculated by the harmonic theory of Allen and Feldman, in r²SCAN+rVV10 without spin, by our plane-wave PAW DFT code. That relaxed the cell's atoms again at its volume, to 0.003 eV/Å, and found its force constants by perturbation theory, at 420 eV and Γ. They were interpolated to 4×4×4 wavevectors, with the long-ranged forces of the Born charges. A mode's diffusivity sums its couplings to the others by the heat flux, and we gave that sum's delta function a Gaussian's standard deviation of 0.44 meV, which is four spacings of the lower half of the modes. The modes have Bose–Einstein statistics, and the structure is frozen at every temperature. Anharmonicity, the long free paths of sound waves, any electrons' heat and a film's interfaces are left out.", "known_error": "It usually reads low, and it failed its check on changes. For about 35 chalcogenide glasses and films at room temperature, it gave a median of about 0.75 of the measured value, and 0.6 to 1.15 for eight in ten. Most bulk selenides read about 0.7, as did Ge₂Sb₂Te₅, the best-measured film, while one laboratory's films and two Te-rich glasses mostly read high. It followed the changes among bulk Ge–Ga–Se glasses, but among like tellurides it did worse than assuming none. Other temperatures are unchecked, and many such glasses soften or crystallise below 600 K.", "at_300_k_w_per_m_k": 0.223, "along_x_y_and_z_at_300_k_w_per_m_k": [0.236, 0.223, 0.21], "by_temperature_w_per_m_k": {"100 K": 0.194, "150 K": 0.211, "200 K": 0.218, "250 K": 0.221, "300 K": 0.223, "400 K": 0.225, "500 K": 0.226, "600 K": 0.227}}, "dielectric_response": {"method": "Perturbation theory in r²SCAN+rVV10 by our DFT code, on one shifted k-point, with the ions' part from the harmonic modes at Γ. One soft mode can dominate that part in a cell.", "known_error": "These weren't checked against measurements, and defect levels in a quenched cell's gap can inflate them. In 99 chalcogenide cells the electronic constant was a median 6% above that of a method in VASP, and the static one 9%. In this cell, the program warned that the k-points may be too few for this response.", "electronic_dielectric_constant": 18.7, "static_dielectric_constant": 24.7, "mean_born_charges_e": {"Ga": 2.03, "Ge": 0.21, "Te": -2.15}}, "run_times": ["r²SCAN+rVV10 relaxation, perturbation theory with a field and Allen–Feldman sums in our DFT code (100 atoms): 3,185 s on 16 vCPUs (AMD EPYC)."]}